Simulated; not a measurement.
{"formula": "Ca2OClF", "space_group": "C2/m", "property": "band gap", "method": {"name": "HSE06, without phonons or spin–orbit coupling, but for the values that name the coupling", "program": "dft", "known_error": "In our tests on crystals other than halides to which it gave 4 to 6 eV, HSE06 missed 14 measured band gaps by 0.4 eV on average, nearly always too narrow, and 28 edges of absorption by as much, either way."}, "notes": ["HSE06's band edges were sought on its k-mesh, at points where the ground state's bands lie at or near their edges, and where its own levels pointed to a narrower gap. So a place that symmetry doesn't fix is usually taken from those bands, and is only rough.", "Coordinates of k are in the reciprocal axes of the conventional cell."], "values": {"band_gap_eV": 5.37, "gap_type": "indirect", "valence_top_at": "near k = (0.92, 0.42, −0.46)", "conduction_bottom_at": "Γ", "least_direct_gap_eV": 5.42, "least_direct_gap_at": "Γ", "band_gap_with_spin_orbit_eV": 5.37}, "structure": {"cell": {"a": 13.116, "b": 3.865, "c": 9.408, "beta": 128.79}, "sites": [["Ca", "4i", 0.069, 0, 0.3128], ["Ca", "4i", 0.3182, 0, 0.9368], ["O", "4i", 0.1339, 0, 0.9101], ["Cl", "4i", 0.3259, 0, 0.3995], ["F", "4i", 0.4288, 0, 0.8121]], "relaxed_in": "r²SCAN", "starting_structure": "a calculated one from the Alexandria database"}, "ground_state": {"method": "r²SCAN", "program": "dft", "energy_above_hull_meV_per_atom": 67, "band_gap_eV": 4.49, "magnetic_order": "none"}, "notes_on_the_results": {"notes": ["Spin–orbit coupling doesn't change the gap in r²SCAN on this structure, and so is taken not to change HSE06's."]}, "run_times": {"this_property": ["HSE06 single point with band energies (10 atoms, 30 k-points, bands at 5 k-points): 14 s on 16 vCPUs (Intel Xeon).", "r²SCAN+SOC single point with band energies (10 atoms, 48 k-points, with a search for the band edges over many further k-points): 15 s on 16 vCPUs (Intel Xeon).", "Together these used 7.7 vCPU-minutes.", "Of these, the runs added for a study of the band edges with spin–orbit coupling (methods run: r²SCAN+SOC) used 4.0 vCPU-minutes.", "A calculation may also rest on runs that weren't added for it."]}}